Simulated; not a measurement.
{"formula": "Zr5ZnGe3", "space_group": "P6_3/mcm", "property": "electric field gradients and quadrupole couplings", "method": {"name": "r²SCAN", "program": "dft", "known_error": "In our tests on 74 crystals, 83 quadrupole couplings of various elements lay typically 10% from the measured ones, and within 25% four times in five, though small ones can be far off."}, "notes": ["The gradients are for atoms at rest. Vzz is the tensor's principal value of largest size. A coupling is the size of eQVzz/h, for the isotope's tabulated quadrupole moment Q (Stone, IAEA, INDC(NDS)-0833, 2021). A site's number counts its element's sites in the structure's order."], "caution": "Some of these results are doubtful; see the notes after them.", "values": {"sites": {"Zr1": {"Vzz_1e21_V_per_m2": 4.07, "asymmetry": 0.0, "isotope": "91Zr", "quadrupole_coupling_size_MHz": 17.3, "highest_NQR_line_MHz": 5.2}, "Zr2": {"Vzz_1e21_V_per_m2": -2.55, "asymmetry": 0.26, "isotope": "91Zr", "quadrupole_coupling_size_MHz": 10.8, "highest_NQR_line_MHz": 3.21}, "Zn": {"Vzz_1e21_V_per_m2": -1.63, "asymmetry": 0.0, "Vzz_axis": "along c (towards a neighbouring Zn)", "isotope": "67Zn", "quadrupole_coupling_size_MHz": 4.82, "highest_NQR_line_MHz": 1.45}, "Ge": {"Vzz_1e21_V_per_m2": -4.51, "asymmetry": 0.96, "isotope": "73Ge", "quadrupole_coupling_size_MHz": 21.4, "highest_NQR_line_MHz": 3.28}}}, "structure": {"cell": {"a": 8.291, "c": 5.7}, "sites": [["Zr", "4d", "1/3", "2/3", 0], ["Zr", "6g", 0.276, 0, 0.25], ["Zn", "2b", 0, 0, 0], ["Ge", "6g", 0.6197, 0, 0.25]], "relaxed_in": "r²SCAN", "starting_structure": "a guess, made by putting other elements into another crystal's structure, and relaxing or resizing it with learned potentials"}, "ground_state": {"method": "r²SCAN", "program": "dft", "energy_above_hull_meV_per_atom": 44, "magnetic_order": "none"}, "notes_on_the_results": {"notes": ["At Zn, a coarser mesh of k-points changes the gradient by 19%.", "At Zr1, Zr2 and Ge, a coarser mesh of k-points may change the gradient by up to a quarter, or by 0.04 × 10²¹ V/m² where it is small.", "Where the asymmetry is near 1, Vzz's sign and axis say little."]}, "run_times": {"this_property": ["r²SCAN single point with electric field gradients (18 atoms, 704 k-points): 21 s on 16 vCPUs (Intel Xeon).", "r²SCAN single point with electric field gradients (18 atoms, 324 k-points): 56 s on 4 vCPUs (Intel Xeon).", "Together these used 9.3 vCPU-minutes."]}}